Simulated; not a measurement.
{"formula": "Pd3Pt4Ag2", "space_group": "P3m1", "property": "relaxed structure and formation energy", "method": {"name": "r²SCAN", "program": "dft", "known_error": "On alloys and other crystals with few anions or none in our tests, it missed measured formation enthalpies by 0.05 eV per atom and volumes by 1.5% on average. Its competing phases and elements may have used any of our builds. Put on one zero, their energies agreed within 0.13 meV per atom in nine of ten, but about one magnetic run in fifty ended in another state."}, "notes": ["A learned potential took the relaxation's first steps, and DFT finished it. No distortion of lower symmetry was looked for, except any that an order of spins or orbitals brings, so the crystal may be unstable against one.", "The hull is built from a list of measured and predicted phases of these elements, in the same method. Most of those were relaxed by a learned potential and then loosely by DFT, which in a few left the potential's cell as it was.", "In our tests the cohesive energies of 22 transition metals missed by 0.4 eV per atom on average, and a compound carries its elements' errors in proportion.", "The states at the Fermi level are averaged over about 0.1 eV.", "A label such as Pd1 counts that element's sites, in the structure's order.", "The formation energy is relative to fcc Pd (ferromagnetic in r²SCAN, unlike the real metal; the moments lower that metal by about 10 meV per Pd atom), fcc Pt and fcc Ag.", "Our list of phases has no other structure of this formula, so none was compared."], "values": {"formation_energy_eV_per_atom": 0.015, "energy_above_hull_meV_per_atom": 74, "cohesive_energy_eV_per_atom": 4.51, "band_gap_eV": 0.0, "states_at_fermi_level_per_eV_per_atom": 1.02, "unenhanced_sommerfeld_coefficient_mJ_per_K2_per_mol_of_atoms": 2.4, "density_g_per_cm3": 15.45, "volume_Å3_per_atom": 15.71, "magnetic_order": "ferrimagnetic", "kind_of_order_is_decided_in_this_method": false, "net_moment_μB_per_formula_unit": 0.01, "dimensions_of_bonding": 3, "is_polar": true, "nearest_neighbours_Å": {"Pt–Ag": 2.71, "Ag–Ag": 2.75, "Pd–Pd": 2.75, "Pt–Pt": 2.75}, "neighbours": {"Pd1": "6 Pd at 2.75 Å and 6 Ag at 2.85 Å [anticuboctahedron]", "Pd2 and Pd3": "6 Pd at 2.75 Å and 6 Pt at 2.82 to 2.84 Å [anticuboctahedron]", "Pt1 and Pt4": "9 Pt at 2.75 to 2.85 Å and 3 Pd at 2.82 Å [anticuboctahedron]", "Pt2": "6 Pt at 2.75 Å, 3 Pd at 2.84 Å and 3 Ag at 2.90 Å [anticuboctahedron]", "Pt3": "1 Ag at 2.71 Å, 6 Pt at 2.75 Å and 3 Pd at 2.83 Å", "Ag1": "1 Pt at 2.71 Å, 6 Ag at 2.75 Å and 3 Pd at 2.85 Å", "Ag2": "6 Ag at 2.75 Å, 3 Pd at 2.85 Å and 3 Pt at 2.90 Å [anticuboctahedron]"}, "lowest_mixture_of_other_formulas": [{"formula": "Pd2PtAg", "space_group": "Cmmm", "share_of_atoms": 0.4, "formation_energy_eV_per_atom": -0.066, "structure_is_from": "OQMD"}, {"formula": "Pd3Pt5", "space_group": "R-3m", "share_of_atoms": 0.356, "formation_energy_eV_per_atom": -0.036, "structure_is_from": "Alexandria"}, {"formula": "PtAg", "space_group": "R-3m", "share_of_atoms": 0.244, "formation_energy_eV_per_atom": -0.082, "structure_is_from": "the Materials Project"}], "energy_above_that_mixture_meV_per_atom": 74}, "structure": {"cell": {"a": 2.749, "c": 21.591}, "sites": [["Pd", "1a", 0, 0, 0], ["Pd", "1a", 0, 0, 0.3436], ["Pd", "1b", "1/3", "2/3", 0.6692], ["Pt", "1a", 0, 0, 0.5613], ["Pt", "1a", 0, 0, 0.7781], ["Pt", "1b", "1/3", "2/3", 0.2351], ["Pt", "1b", "1/3", "2/3", 0.4515], ["Ag", "1b", "1/3", "2/3", 0.1095], ["Ag", "1b", "1/3", "2/3", 0.8902]], "relaxed_in": "r²SCAN", "before_relaxation": {"source": "a calculated one from the Alexandria database", "space_group": "P3m1", "cell": {"a": 2.775, "c": 21.78}, "sites": [["Pd", "1a", 0, 0, 0], ["Pd", "1a", 0, 0, 0.3445], ["Pd", "1b", "1/3", "2/3", 0.6688], ["Pt", "1a", 0, 0, 0.5611], ["Pt", "1a", 0, 0, 0.7775], ["Pt", "1b", "1/3", "2/3", 0.236], ["Pt", "1b", "1/3", "2/3", 0.452], ["Ag", "1b", "1/3", "2/3", 0.1103], ["Ag", "1b", "1/3", "2/3", 0.8896]]}}, "notes_on_the_results": {"notes": ["The magnetic order is undecided, since the lowest states are too close to rank with confidence. Its opposed Pd moments are equal, as in an antiferromagnet, and it counts as ferrimagnetic only because no symmetry relates their sites. DFT often gives a metal weak moments that the real one lacks, so this one's may not be real.", "Its bands and formation energy have no values with spin–orbit coupling, since the further runs for that didn't find the crystal's magnetic state again. Those runs have no gap, with the coupling or without it."]}, "run_times": {"relaxation_and_ground_state": ["The learned potential PET-MAD, first guess at the structure, which DFT may not use (9 atoms): 10 s on 4 vCPUs (AMD EPYC).", "r²SCAN single point, 12 runs (9 atoms): from 37 s to 79 s (both of those: 338 k-points, spin-polarised, light settings) on 4 vCPUs (Intel Xeon), summing to 11 min.", "r²SCAN single point, 16 runs (spin-polarised): from 25 s (18 atoms, 169 k-points, light settings) to 2.4 min (18 atoms, 196 k-points, light settings) on 16 vCPUs, summing to 14 min.", "r²SCAN relaxation, 5 runs (spin-polarised, 4 steps): from 22 s (9 atoms, 392 k-points) to 69 s (9 atoms, 882 k-points) on 16 vCPUs, summing to 4.0 min.", "r²SCAN single point, 11 runs (18 atoms, 196 k-points, spin-polarised, light settings): 2.4 to 4.1 min each on 16 vCPUs (Intel Xeon), summing to 33 min.", "r²SCAN single point with band energies (9 atoms, 882 k-points, bands at 170 k-points, spin-polarised): 80 s on 16 vCPUs (Intel Xeon).", "r²SCAN single point with density of states (9 atoms, 144 k-points, 1,152-point k-mesh for the density of states, spin-polarised): 30 s on 16 vCPUs (Intel Xeon).", "r²SCAN+SOC single point with density of states (9 atoms, 144 k-points, 1,152-point k-mesh for the density of states): 2.0 min on 16 vCPUs (Intel Xeon).", "Together these used 15 vCPU-hours."]}}